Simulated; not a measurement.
{"formula": "MnGa2Br4Cl4", "space_group": "C2/m", "property": "magnetic ground state among collinear orders", "method": {"name": "r²SCAN+U+rVV10 (U = 1.7 eV on Mn)", "program": "dft", "known_error": "On oxides and halides with a U in our tests, it told rightly whether a magnet has a net moment or is an antiferromagnet in 158 of 184, missed measured ordered moments by 0.3 μB on average, and gave an order to 10 of 11 that really have none. Its competing phases and elements may have used any of our builds. Put on one zero, their energies agreed within 0.13 meV per atom in nine of ten, but about one magnetic run in fifty ended in another state."}, "notes": ["The moments are spins alone, and a site's is that within a sphere whose radius is about 0.4 of its atom's shortest bond.", "In our tests on five chlorides and bromides, the gap in r²SCAN with a U was up to 1.5 eV too narrow."], "caution": "Some of these results are doubtful; see the notes after them.", "values": {"magnetic_order": "antiferromagnetic", "kind_of_order_is_decided_in_this_method": true, "net_moment_μB_per_formula_unit": 0.0, "site_moments_μB": {"Mn": [4.51, -4.51]}, "list_of_orders": [{"order": "the ground state's order (spins opposed in all of the Mn–Mn pairs at 6.18 Å and all at 7.56 Å)", "energy_meV_per_magnetic_atom": -0.7}, {"order": "spins opposed in all of the Mn–Mn pairs at 6.18 Å and half at 7.56 Å", "energy_meV_per_magnetic_atom": -0.6}, {"order": "spins opposed in all of the Mn–Mn pairs at 6.18 Å and none at 7.56 Å", "energy_meV_per_magnetic_atom": -0.4}, {"order": "spins opposed in none of the Mn–Mn pairs at 6.18 Å and all at 7.56 Å", "energy_meV_per_magnetic_atom": -0.3}, {"order": "parallel spins", "energy_meV_per_magnetic_atom": 0}]}, "structure": {"cell": {"a": 12.975, "b": 7.748, "c": 6.179, "beta": 96.04}, "sites": [["Mn", "2a", 0, 0, 0], ["Ga", "4i", 0.1815, 0, 0.6304], ["Br", "8j", 0.0928, 0.2357, 0.7664], ["Cl", "4i", 0.1658, 0, 0.2699], ["Cl", "4i", 0.3443, 0, 0.7304]], "relaxed_in": "r²SCAN+U+rVV10 (U = 1.7 eV on Mn)", "starting_structure": "a calculated one from the Open Quantum Materials Database"}, "ground_state": {"method": "r²SCAN+U+rVV10", "program": "dft", "energy_above_hull_meV_per_atom": 5}, "notes_on_the_results": {"notes": ["By their coarse meshes of k-points, the list's energies can be several meV off.", "The lowest orders that were compared lie within 1 meV per magnetic atom of each other, so in this method the crystal would order only below about 10 K, if at all, unless other pairs of spins couple more strongly.", "The crystal's relaxation moved far from the starting structure.", "Spins are opposed in all of the Mn–Mn pairs at 6.18 Å and in all at 7.56 Å. With its spins parallel, the net moment is 5.00 μB per formula unit, which counts the spin outside the spheres too.", "This is the lowest state found from ten collinear starts. The list's distances and energies, per Mn, are from rougher runs with fewer k-points, on the structure relaxed from parallel spins. With the full k-points, and relaxed only where that promised a gain, this state lies 0.7 meV per Mn below parallel spins. Relaxing this order promised next to no gain, so its structure is the one to which the parallel start relaxed. The list leaves out further states, from −0.2 up."]}}